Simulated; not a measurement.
{"formula": "VSe2", "space_group": "C2/m", "property": "orbital make-up of the electronic states", "method": {"name": "r²SCAN+rVV10, with Löwdin's projections of the states", "program": "our DFT code", "known_error": "In our tests on 61 crystals, our DFT code and VASP agreed within 0.05 eV on a centre and 1 point on a share nine times in ten, but another choice of orbitals often changes a share by 10 to 60% of itself, and typically moves a centre by 0.1 eV, or by 0.3 for an early metal's d and 0.7 for a metal's p."}, "notes": ["Our DFT code projects the states on free atoms' orbitals, made orthogonal by Löwdin's method, and our own script averages over energy, so counts and shares are approximate.", "A shell's centre is the mean energy of the middle 80% of its filled states, over all its element's atoms, and its marks are the means around their 10% and 90% points. Its count includes its share of the bonds, so a formally empty shell has one too.", "Energies are from the Fermi level, and states are counted down to −17 eV. A shell may have gaps between its marks, so its centre is a mean and needn't be a level. Weight in a distant band can pull a mark far out, and the centre too.", "Densities of states are of both spins, and are converged to about 5%, except beside narrow peaks and in dips. Those at the Fermi level are averaged over about 0.1 eV, so beside a steep edge they take in its tail.", "The rest of the states lies in shells that aren't named, such as most elements' outer s, or in no orbital, as between the atoms. Most metals' empty p shells aren't projected on, so their neighbours' counts and shares take in part of that weight.", "These states are calculated without spin–orbit coupling, which would split Se 4p.", "The remaining notes are on the crystal's structure and ground state.", "Without a U, r²SCAN+rVV10 can turn an insulating sulfide or selenide with moments into a metal, as r²SCAN did GaV₄S₈ in our tests, though most such metals had no gap in HSE06 either.", "r²SCAN+rVV10 can give a metal moments that are too large, or that the real one lacks, and can choose the wrong order."], "caution": "The crystal's structure or ground state is in some doubt; see the notes after the results.", "structure": {"cell": {"a": 5.821, "b": 3.438, "c": 6.597, "beta": 107.16}, "sites": [["V", "2a", 0, 0, 0], ["Se", "4i", 0.2517, 0, 0.7556]], "relaxed_in": "r²SCAN+rVV10", "starting_structure": "a calculated one from the Open Quantum Materials Database"}, "values": {"filled_shells": {"V 3d": {"electrons_per_atom": 3.8, "centre_eV": -2.4, "lower_mark_eV": -5.7, "upper_mark_eV": -0.5}, "Se 4p": {"electrons_per_atom": 4.4, "centre_eV": -3.15, "lower_mark_eV": -5.0, "upper_mark_eV": -1.3}}, "states_at_the_fermi_level_per_eV_per_atom": 0.47, "mean_states_per_eV_per_atom_in_ranges_from_the_fermi_level": {"−1.5 to 0 eV": 0.52, "−0.3 to 0 eV": 0.36, "0 to 0.3 eV": 0.45, "0 to 1.5 eV": 0.65}, "shares_at_the_fermi_level_percent": {"V 3d": 76, "Se 4p": 23, "the rest": 1}, "states_at_the_fermi_level_per_eV_per_atom_of_its_element": {"V 3d": 1.06, "Se 4p": 0.16}}, "ground_state": {"method": "r²SCAN+rVV10", "program": "our DFT code", "energy_above_hull_meV_per_atom": 16, "magnetic_order": "ferromagnetic", "kind_of_order_is_decided_in_this_method": false}, "notes_on_the_results": {"notes": ["Within 1.5 eV of the Fermi level the density of states, per eV and atom and averaged over about 0.1 eV, is highest (1.15) at +0.60 eV. It stays above half of that from +0.28 to +0.97 eV. Within 1.5 eV of the Fermi level it is lowest (0.25) at +1.45 eV.", "The remaining notes are on the crystal's structure and ground state.", "Another structure of this formula, one built by analogy with a form of TaSe₂, in space group R3m, lies 11 meV per atom below the crystal.", "Another structure of this formula, one from the Materials Project in space group P-3m1, lies 6 meV per atom below the crystal.", "The magnetic order is undecided, since the lowest states are too close to rank with confidence."]}, "run_times": {"this_property": ["Our DFT code, r²SCAN+rVV10 single point with density of states (3 atoms, 864 k-points, 5,324-point k-mesh for the density of states, spin-polarised): 62 s on 16 vCPUs (Intel Xeon)."]}}